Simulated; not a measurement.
{"formula": "Rb3TiF6", "space_group": "P-1", "property": "relaxed structure and formation energy", "method": {"name": "r²SCAN+U (U = 1.4 eV on Ti)", "program": "dft", "known_error": "On oxides and halides with a U in our tests, it missed measured formation enthalpies by 0.03 eV per atom and volumes by 1% on average. Its competing phases and elements may have used any of our builds. Put on one zero, their energies agreed within 0.13 meV per atom in nine of ten, but about one magnetic run in fifty ended in another state."}, "notes": ["A learned potential took the relaxation's first steps, and DFT finished it. No distortion of lower symmetry was looked for, except any that an order of spins or orbitals brings, so the crystal may be unstable against one.", "The hull is built from a list of measured and predicted phases of these elements, in the same method. Most of those were relaxed by a learned potential and then loosely by DFT, which in a few left the potential's cell as it was.", "The energies of the metals with a U, and of O₂, F₂ and Cl₂, each have a shift that is fitted to measured formation enthalpies.", "In our tests on fluorides of Cr and Co, the method favoured the metal's higher valence by about 0.2 eV per metal atom, which bears on the energy above the hull.", "A label such as Rb1 counts that element's sites, in the structure's order.", "The formation energy is relative to bcc Rb, Ti's fitted energy and F₂'s fitted energy.", "In our tests on five chlorides and bromides, the gap in r²SCAN with a U was up to 1.5 eV too narrow. We have tested no fluoride, whose gap may be several eV too narrow.", "r²SCAN+U can choose the wrong magnetic order, or give one to a crystal that really has none.", "A U can give moments to a compound with one d electron that really has none, as it does the metal SrVO₃, and VO₂, whose ions really pair.", "With a U, an order of the d orbitals can distort a crystal far more than it really does."], "caution": "Some of these results are doubtful; see the notes after them.", "values": {"formation_energy_eV_per_atom": -3.329, "energy_above_hull_meV_per_atom": 0, "band_gap_eV": 2.06, "gap_is_direct": false, "least_direct_gap_eV": 2.07, "density_g_per_cm3": 3.69, "volume_Å3_per_atom": 18.83, "magnetic_order": "ferromagnetic", "kind_of_order_is_decided_in_this_method": false, "net_moment_μB_per_formula_unit": 1.0, "dimensions_of_bonding": 3, "is_polar": false, "nearest_neighbours_Å": {"Ti–F": 1.95, "Rb–F": 2.69}, "neighbours": {"Rb1": "6 F (2 at 2.69, 2 at 2.70 and 2 at 2.72 Å) [RbF₆ octahedron, angles 83 to 97°]", "Rb2": "8 F at 2.82 to 3.40 Å [2 more F at 3.70 to 3.80 Å]", "Ti": "6 F (2 at 1.95, 2 at 1.99 and 2 at 2.01 Å) [TiF₆ octahedron]", "F1": "1 Ti at 1.95 Å and 3 Rb (1 at 2.70, 1 at 2.82 and 1 at 2.87 Å)", "F2": "1 Ti at 2.01 Å and 4 Rb at 2.69 to 3.16 Å", "F3": "1 Ti at 1.99 Å and 4 Rb (3 at 2.72 to 3.04 and 1 at 3.40 Å)"}, "shortest_distances_of_other_pairs_Å": {"Rb–Ti": 3.75, "Rb–Rb": 3.86}, "lowest_mixture_of_other_formulas": [{"formula": "Rb2TiF5", "space_group": "C2/m", "share_of_atoms": 0.8, "formation_energy_eV_per_atom": -3.403, "structure_is_from": "OQMD"}, {"formula": "RbF", "space_group": "Fm-3m", "share_of_atoms": 0.2, "formation_energy_eV_per_atom": -2.881, "structure_is_from": "the Materials Project"}], "energy_above_that_mixture_meV_per_atom": -31}, "structure": {"cell": {"a": 6.154, "b": 6.293, "c": 6.532, "alpha": 61.9, "beta": 62.64, "gamma": 62.51}, "sites": [["Rb", "1a", 0, 0, 0], ["Rb", "2i", 0.257, 0.2365, 0.267], ["Ti", "1h", 0.5, 0.5, 0.5], ["F", "2i", 0.2103, 0.368, 0.6537], ["F", "2i", 0.2844, 0.7712, 0.6585], ["F", "2i", 0.3857, 0.7376, 0.2068]], "relaxed_in": "r²SCAN+U (U = 1.4 eV on Ti)", "before_relaxation": {"source": "a calculated one from the Alexandria database", "space_group": "C2/m", "cell": {"a": 11.08, "b": 6.466, "c": 6.643, "beta": 123.96}, "sites": [["Rb", "2a", 0, 0, 0], ["Rb", "4i", 0.2422, 0, 0.7285], ["Ti", "2d", 0, 0.5, 0.5], ["F", "4i", 0.2984, 0, 0.2059], ["F", "8j", 0.0536, 0.2812, 0.3472]]}}, "notes_on_the_results": {"notes": ["The lowest orders that were compared lie within 1 meV per magnetic atom of each other, so in this method the crystal would order only below about 10 K, if at all, unless other pairs of spins couple more strongly.", "The crystal's relaxation began in space group C2/m with 10 atoms in the primitive cell, and didn't keep that symmetry.", "Another structure of this formula, one from Alexandria in space group C2/m, lies 1 meV per atom above the crystal, which counts as a tie, and has nearly the same volume.", "The magnetic order is undecided, since the lowest states are too close to rank with confidence.", "Occupations of the d shells' natural orbitals, out of 1 for each spin, with U = 1.4 eV on Ti: Ti, majority 0.99, 0.19, 0.17, 0.10 × 2 and minority 0.18, 0.16, 0.09 × 2, 0.07.", "The electrons with a U may settle in several states, and this is the lowest that a search found in this cell. The orbitals with a U have less symmetry than the starting structure, and the atoms were free to follow.", "The band gap is indirect, from the zone-boundary point k = (0, 0.5, 0.5) to Γ. Both edges of the gap belong to the majority spin. The least direct gap within one spin lies at the zone-boundary point k = (0, 0.5, 0.5). Here k is in the reciprocal axes of the conventional cell."]}, "run_times": {"relaxation_and_ground_state": ["The learned potential PET-MAD, first guess at the structure, which DFT may not use (10 atoms): 11 s on 4 vCPUs (Intel Xeon).", "r²SCAN+U single point, 15 runs: from 6 s (10 atoms, 36 k-points, light settings) to 21 s (10 atoms, 48 k-points, spin-polarised, light settings) on 4 vCPUs (AMD EPYC), summing to 2.8 min.", "r²SCAN+U single point, 7 runs (spin-polarised): from 7 s (20 atoms, 24 k-points, light settings) to 36 s (20 atoms, 108 k-points) on 16 vCPUs (AMD EPYC), summing to 99 s.", "r²SCAN+U search for the lowest filling of the orbitals, 3 runs (10 atoms, spin-polarised, light settings): from 15 s to 45 s (both of those: 3×3×3 k-mesh) on 4 vCPUs (AMD EPYC), summing to 1.7 min.", "r²SCAN+U relaxation, 2 runs (10 atoms, 48 k-points, spin-polarised): 12 s (4 steps) and 27 s (12 steps) on 16 vCPUs.", "r²SCAN+U single point with band energies, 2 runs (10 atoms, 6×6×6 k-mesh, spin-polarised): 15 s (bands at 30 k-points) and 20 s (bands at 228 k-points) on 16 vCPUs (AMD EPYC).", "Together these used 65 vCPU-minutes."]}}